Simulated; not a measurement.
{"formula": "Cs2IrOCl5", "space_group": "Cmcm", "property": "magnetic ordering temperature, exchange couplings and magnons", "method": {"name": "r²SCAN+rVV10 fit to collinear orders' energies, with a classical Monte Carlo", "program": "The DFT code and UppASD 6.0.2", "known_error": "On insulators in our tests, it came within a quarter of the measured ordering temperature for 8 of 17, and was mostly too high."}, "notes": ["These values belong to the calculated collinear order, which may well not be the real one, and another order would have others.", "The couplings are from the energies of collinear orders, with the relaxed crystal held. 15 runs were made, in cells of up to 36 atoms. The k-meshes have 12 to 24 points.", "The Curie–Weiss temperature is much rougher than an ordering temperature, and can have the wrong sign where couplings compete.", "A coupling's neighbours are the number of such pairs that an atom of its first site has, on average.", "With the same couplings, quantum spins S would have mean-field and Curie–Weiss temperatures (S + 1)/S times as large as these classical ones.", "The values leave out spin–orbit coupling.", "The remaining notes are on the crystal's structure and ground state.", "Without a U, the gap in r²SCAN+rVV10 of a compound with moments on an open d shell can be several times too narrow.", "The magnetic orders were compared without spin–orbit coupling, which is strong on Ir, and can change which is lowest.", "r²SCAN+rVV10 can choose the wrong magnetic order, or give one to a crystal that really has none."], "caution": "Some of these results are doubtful; see the notes after them.", "structure": {"cell": {"a": 7.086, "b": 16.304, "c": 8.526}, "sites": [["Cs", "4c", 0, 0.0316, 0.25], ["Cs", "4c", 0, 0.7255, 0.25], ["Ir", "4c", 0, 0.3896, 0.25], ["O", "4c", 0, 0.4987, 0.25], ["Cl", "4c", 0, 0.2419, 0.25], ["Cl", "16h", 0.2351, 0.3832, 0.0554]], "relaxed_in": "r²SCAN+rVV10", "starting_structure": "a calculated one from the Materials Project"}, "values": {"neel_temperature_K": null, "mean_field_temperature_K": null, "curie_weiss_temperature_K": -12, "model_keeps_the_order": null, "magnon_bandwidth_meV": null, "mean_spins_with_what_they_induce_μB": {"Ir": 2.0}, "chief_couplings": [{"pair": "Ir–Ir", "distance_Å": 5.58, "neighbours": 2, "spins": "opposed", "J_meV": -1.6}, {"pair": "Ir–Ir", "distance_Å": 7.09, "neighbours": 2, "spins": "opposed", "J_meV": -0.19}, {"pair": "Ir–Ir", "distance_Å": 7.17, "neighbours": 4, "spins": "half opposed", "J_meV": 0.1}, {"pair": "Ir–Ir", "distance_Å": 9.02, "neighbours": 4, "spins": "parallel", "J_meV": -0.01}]}, "ground_state": {"method": "r²SCAN+rVV10", "program": "dft", "energy_above_hull_meV_per_atom": 34, "magnetic_order": "antiferromagnetic"}, "notes_on_the_results": {"notes": ["They are fitted to E = −Σ J e·e over pairs of unit vectors, so a positive J favours parallel spins. There are 6 couplings, out to 9.0 Å, which take in those of longer bonds. Of the couplings, 2 are too small to tell from none, and taken as none. The fit misses the energies by 0.02 meV per spin, where those energies span 3.8 meV per spin.", "All of one atom's couplings add up to: Ir +3.53 meV. In such a sum each counts as positive where it favours this order. In the model, parallel spins lie 3.4 meV per spin above this order, with the structure held.", "Cooled in UppASD, the model ends in a spiral or canted state, 0.03 meV per spin below this order. That gain is 1.7% of the cooled state's energy. In that state the Ir–Ir pairs at 7.17 Å that are opposed in this order have a mean cosine of +0.31, and the Ir–Ir pairs at 7.17 Å that are parallel in this order have a mean cosine of +0.28. The gain is under twice what the fit misses its own energies by, so it doesn't show which state is really lower.", "In a classical Monte Carlo (UppASD) the cooled state orders at 4.9 K, against 14 K in mean field. Since that state isn't the collinear order that was calculated, neither of its temperatures is given as a value.", "The remaining notes are on the crystal's structure and ground state.", "By the formula's charges, its Ir has four 5d electrons, and in an octahedron spin–orbit coupling usually leaves such an ion with no moment (J = 0). So the real crystal may well have no moments on Ir, and no order of them. In our tests K₂OsBr₆ and Ba₂YIrO₆ kept their moments even with the coupling, though both are really non-magnetic (Warzanowski et al., doi:10.1103/PhysRevB.108.125120, 2023; and Hammerath et al., arXiv:1707.06027, 2017)."]}, "run_times": {"this_property": ["r²SCAN+rVV10 single point, 13 runs (36 atoms, spin-polarised): from 13 s to 31 s (both of those: 12 k-points) on 16 vCPUs (AMD EPYC), summing to 3.8 min.", "r²SCAN+rVV10 single point, 2 runs (18 atoms, 24 k-points, spin-polarised): 21 to 36 s each on 4 vCPUs (AMD EPYC).", "UppASD, classical Heisenberg Monte Carlo temperature scan with the model's ground state (4 spins and 24 couplings per cell, supercells of some thousands of spins): 33 s on 16 vCPUs (Intel Xeon).", "Together these used 73 vCPU-minutes."]}}